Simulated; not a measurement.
{"material": "TiSe on ZnO(10-10)", "family": "contacts to zinc oxide and gallium oxide", "design": {"semiconductor": "ZnO", "face": "(10-10)", "contact": "TiSe"}, "name": "TiSe on ZnO(10-10)", "semiconductor": "ZnO", "semiconductor_face": "(10-10)", "contact": "TiSe", "contact_structure": "relaxed from COD 1538229", "contact_space_group": "Pnma", "spin": "none, so any magnetic order is left out", "terminating_element": null, "segregated_element": null, "method": "Periodic cells of alternating semiconductor and contact, each with two interfaces and its own orientation of the contact, which takes the strain. The learned potential PET-MAD chose each cell's endings and arrangement. Our DFT code then relaxed all but the semiconductor's middle in r²SCAN (PAW, 480 eV). A barrier joins r²SCAN's Fermi level to the bulk's HSE06 band edges through the electrostatic potential in that middle, with spin–orbit coupling in the valence edge. It and the interface energy are means of the cell's two interfaces. The interface energy is against the bulk semiconductor and the strained contact, whose strain energy is the learned potential's, at the chemical potentials given, which are in the middle of any range that is left free, and against the pure element for any added atoms. That with no reservoir has each cell at the potentials that favour it least, of those that the two crystals allow. A relaxation has settled once its forces are under 0.12 eV/Å and the next step promises under 0.03 eV, or once they are under 0.35 eV/Å and two steps have gained under 0.03 eV.", "check_against_measurements": {"summary": "This method failed its comparison with measurements on such contacts. Against published electron barriers of 28 contacts on ZnO and β-Ga₂O₃, it was 0.57 eV off (root mean square), and 0.28 eV too low on average. The difference between two contacts was 0.75 eV off, which is worse than the 0.25 eV of predicting none, as it makes barriers vary with the metal far more than measured ones do. Compounds and interface energies are unchecked. That comparison came before the search was made to favour stoichiometric faces, and a rerun of most of its cases was still worse than predicting none. The calculated gaps of ZnO and β-Ga₂O₃ are only 2.50 and 4.19 eV, against a measured 3.35 (as quoted in Allen's thesis, University of Canterbury, 2008) and 4.88 (as quoted by Mock et al., Physical Review B 96, 245205, 2017), so hole barriers are probably too low. So these values are this method's, and aren't known to be a real contact's.", "properties": {}}, "notes": ["every interface is clean and at 0 K; the search lets the outer 3 to 4 Å of each crystal mix, which for a reactive metal can take up most or all of the contact, as that may be only 11 Å thick", "the search is short and can miss the lowest arrangement, and the barriers have no image lowering or band bending", "the k-mesh is shifted to leave out the zone's centre, so states at a band's very edge aren't sampled; a negative barrier means that the Fermi level lies in the band, and its size is rough", "VASP supplied the band edges' small steps from the k-mesh to the true extrema, and the spin–orbit shift", "in choosing the cells, any more or less O than a stoichiometric face has was priced at whichever end of the semiconductor's range of chemical potentials favours it least"], "caution": "Some of these results are doubtful; see the notes after them.", "electron_barrier_eV": -0.29, "hole_barrier_eV": 2.79, "hse06_band_gap_eV": 2.5, "interface_energy_J_per_m2": -0.99, "interface_energy_with_no_reservoir_J_per_m2": 0.36, "values_are": "means over the cells", "cells_without_a_result": 0, "barrier_standard_error_eV": 0.16, "barrier_standard_error_is": "from the 0.27 eV by which such a contact's cells usually scatter", "chemical_potentials_against_the_elements_eV": {"Zn": -1.64, "O": -1.64, "Ti": -1.27, "Se": -1.27}, "cells": [{"contact_face": "(100)", "contact_strains_percent": [6.9, -2.7], "area_angstrom2": 67.7, "formula": "O61Se24Ti25Zn56", "electron_barrier_eV": -0.22, "hole_barrier_eV": 2.72, "interface_energy_J_per_m2": -1.02, "rough_electron_barriers_at_the_semiconductors_upper_and_lower_faces_from_the_field_in_its_middle_eV": [-0.15, -0.29], "k_mesh": [4, 2, 1], "largest_force_eV_per_angstrom": 0.1, "relaxation_settled": true, "thickest_mixed_layer_angstrom": 1.9, "contact_atoms": 49, "contact_atoms_over_3.6_angstrom_from_the_semiconductors": 28, "structure_from_the_learned_potential": {"lattice_angstrom": [[3.239, 5.226, 0.0], [-9.716, 5.226, 0.0], [3.708, -2.41, 34.209]], "species": ["Ti", "Ti", "Ti", "Ti", "Ti", "Ti", "Se", "Se", "Se", "Se", "Se", "Se", "Zn", "Ti", "Ti", "Ti", "O", "O", "O", "O", "O", "Ti", "O", "Zn", "Zn", "O", "O", "Zn", "O", "Zn", "Zn", "O", "O", "Zn", "Zn", "O", "O", "O", "O", "O", "Zn", "Zn", "Zn", "Zn", "Zn", "O", "Zn", "O", "Zn", "O", "Zn", "O", "Zn", "O", "Zn", "O", "Zn", "O", "Zn", "O", "Zn", "O", "Zn", "O", "Zn", "O", "Zn", "O", "Zn", "O", "Zn", "O", "Zn", "O", "Zn", "O", "Zn", "O", "Zn", "O", "Zn", "O", "Zn", "O", "Zn", "O", "Zn", "O", "Zn", "O", "Zn", "O", "Zn", "O", "Zn", "O", "Zn", "O", "Zn", "O", "Zn", "O", "Zn", "O", "Zn", "O", "Zn", "O", "Zn", "Zn", "Zn", "Zn", "O", "O", "O", "O", "Zn", "O", "O", "Zn", "Zn", "O", "O", "Zn", "Zn", "Zn", "Zn", "O", "O", "Zn", "O", "O", "O", "Ti", "Ti", "Ti", "Se", "Se", "Se", "Se", "Se", "Se", "Ti", "Ti", "Ti", "Ti", "Ti", "Ti", "Se", "Se", "Se", "Se", "Se", "Se", "Ti", "Ti", "Ti", "Ti", "Ti", "Ti", "Se", "Se", "Se", "Se", "Se", "Se"], "cartesian_positions_angstrom": [[-2.293, 4.841, -14.2], [-5.642, 6.555, -14.171], [1.002, 2.942, -14.147], [-1.805, 1.666, -14.044], [-2.188, 8.63, -14.108], [-5.309, 10.416, -14.084], [-3.456, 6.672, -12.736], [-6.512, 8.495, -12.787], [-3.336, 3.192, -12.588], [0.169, 4.984, -12.744], [-6.541, 4.983, -12.47], [0.062, 1.478, -12.278], [-1.298, 6.561, -11.367], [-3.094, 4.809, -10.528], [-8.112, 5.259, -10.49], [1.571, 5.192, -10.474], [-4.723, 8.666, -9.994], [1.55, 3.47, -10.02], [-1.814, 3.704, -9.892], [-4.709, 3.65, -9.832], [-0.055, 0.563, -9.467], [-3.056, 7.932, -9.462], [-6.918, 6.001, -9.364], [-0.153, 2.702, -9.406], [-6.461, 7.884, -9.395], [0.421, 5.895, -9.264], [-3.446, 6.117, -9.146], [-3.234, 2.515, -9.071], [-3.193, 8.436, -7.618], [-6.49, 5.252, -7.522], [-6.488, 10.422, -7.455], [-0.022, 3.159, -7.498], [-6.462, 8.45, -7.514], [0.018, 5.118, -7.411], [-3.27, 5.19, -7.363], [-3.233, 3.235, -7.295], [-1.601, 5.828, -6.572], [-8.104, 5.816, -6.573], [1.628, 5.807, -6.534], [-4.917, 5.851, -6.556], [-8.083, 7.803, -6.56], [-4.872, 7.829, -6.551], [-1.583, 2.551, -6.456], [-1.631, 7.792, -6.466], [-1.617, 5.227, -4.634], [-1.614, 3.258, -4.656], [1.623, 5.2, -4.624], [1.621, 3.225, -4.712], [-4.866, 5.24, -4.639], [-4.871, 3.26, -4.674], [-8.096, 5.23, -4.652], [-4.848, 8.469, -4.721], [-3.239, 2.62, -3.74], [0.0, 5.866, -3.74], [0.0, 2.62, -3.74], [0.0, 0.64, -3.74], [-3.239, 7.846, -3.74], [-3.239, 5.866, -3.74], [-6.478, 7.846, -3.74], [-6.478, 5.866, -3.74], [0.0, 5.233, -1.87], [0.0, 3.253, -1.87], [0.0, 0.008, -1.87], [-6.478, 8.479, -1.87], [-3.239, 5.233, -1.87], [-3.239, 3.253, -1.87], [-6.478, 5.233, -1.87], [-3.239, 8.479, -1.87], [-1.619, 2.62, -0.935], [1.619, 5.866, -0.935], [1.619, 2.62, -0.935], [-8.097, 5.866, -0.935], [-4.858, 2.62, -0.935], [-1.619, 5.866, -0.935], [-4.858, 7.846, -0.935], [-4.858, 5.866, -0.935], [1.619, 5.233, 0.935], [1.619, 3.253, 0.935], [-8.097, 5.233, 0.935], [-4.858, 8.479, 0.935], [-1.619, 5.233, 0.935], [-1.619, 3.253, 0.935], [-4.858, 5.233, 0.935], [-4.858, 3.253, 0.935], [0.0, 2.62, 1.87], [0.0, 0.64, 1.87], [-6.478, 7.846, 1.87], [-6.478, 5.866, 1.87], [-3.239, 2.62, 1.87], [0.0, 5.866, 1.87], [-3.239, 7.846, 1.87], [-3.239, 5.866, 1.87], [0.0, 0.008, 3.74], [-6.478, 8.479, 3.74], [-6.478, 5.233, 3.74], [-3.239, 8.479, 3.74], [0.0, 5.233, 3.74], [0.0, 3.253, 3.74], [-3.239, 5.233, 3.74], [-3.239, 3.253, 3.74], [1.617, 2.624, 4.64], [-8.104, 5.866, 4.677], [-4.86, 7.842, 4.641], [-4.861, 5.869, 4.67], [-1.616, 2.606, 4.661], [1.62, 5.853, 4.712], [-4.855, 2.61, 4.62], [-1.616, 5.861, 4.661], [-1.599, 5.196, 6.479], [-8.142, 5.216, 6.498], [-4.867, 5.201, 6.505], [1.612, 5.228, 6.579], [-4.856, 3.228, 6.515], [1.639, 3.242, 6.536], [-4.857, 8.46, 6.581], [-1.593, 3.216, 6.6], [-3.208, 7.752, 7.338], [-3.23, 5.806, 7.391], [-6.506, 5.817, 7.416], [-6.49, 7.783, 7.39], [-3.244, 2.569, 7.412], [-0.011, 5.843, 7.49], [-0.021, 0.649, 7.528], [0.04, 2.636, 7.491], [-6.67, 5.325, 9.316], [-0.601, 5.256, 9.303], [-3.023, 5.228, 9.32], [-3.564, 3.188, 9.291], [0.467, 3.579, 9.27], [-9.152, 5.417, 9.342], [-3.142, 8.394, 9.427], [-6.421, 8.379, 9.422], [-4.833, 6.094, 9.724], [-4.774, 7.789, 10.178], [1.594, 2.79, 10.428], [-1.507, 7.746, 10.438], [-0.576, 2.51, 11.98], [-7.062, 6.056, 12.078], [-0.557, 6.021, 12.265], [2.591, 4.3, 12.279], [-3.856, 4.311, 12.116], [-3.822, 7.729, 12.464], [-1.783, 4.042, 13.634], [-8.351, 7.564, 13.657], [-1.611, 1.033, 13.698], [-5.148, 5.822, 13.714], [-8.132, 4.535, 13.739], [-4.697, 2.653, 13.786], [-2.836, 5.982, 15.144], [-6.104, 7.784, 15.199], [0.412, 4.295, 15.172], [-2.774, 2.529, 15.472], [-6.088, 4.253, 15.428], [0.396, 0.81, 15.463], [-1.57, 4.518, 16.849], [-4.807, 6.266, 16.839], [-8.07, 8.033, 16.91], [-1.875, 7.52, 16.897], [-5.071, 9.3, 16.94], [1.416, 5.773, 16.964], [-3.858, 4.279, 18.285], [-7.028, 6.059, 18.358], [-0.623, 2.564, 18.374], [-0.614, 6.043, 18.593], [-3.804, 7.782, 18.602], [-7.01, 9.54, 18.67]]}, "structure_relaxed_in_r2scan": {"lattice_angstrom": [[3.239, 5.226, 0.0], [-9.716, 5.226, 0.0], [3.784, -2.442, 34.12]], "species": ["Ti", "Ti", "Ti", "Ti", "Ti", "Ti", "Se", "Se", "Se", "Se", "Se", "Se", "Zn", "Ti", "Ti", "Ti", "O", "O", "O", "O", "O", "Ti", "O", "Zn", "Zn", "O", "O", "Zn", "O", "Zn", "Zn", "O", "O", "Zn", "Zn", "O", "O", "O", "O", "O", "Zn", "Zn", "Zn", "Zn", "Zn", "O", "Zn", "O", "Zn", "O", "Zn", "O", "Zn", "O", "Zn", "O", "Zn", "O", "Zn", "O", "Zn", "O", "Zn", "O", "Zn", "O", "Zn", "O", "Zn", "O", "Zn", "O", "Zn", "O", "Zn", "O", "Zn", "O", "Zn", "O", "Zn", "O", "Zn", "O", "Zn", "O", "Zn", "O", "Zn", "O", "Zn", "O", "Zn", "O", "Zn", "O", "Zn", "O", "Zn", "O", "Zn", "O", "Zn", "O", "Zn", "O", "Zn", "O", "Zn", "Zn", "Zn", "Zn", "O", "O", "O", "O", "Zn", "O", "O", "Zn", "Zn", "O", "O", "Zn", "Zn", "Zn", "Zn", "O", "O", "Zn", "O", "O", "O", "Ti", "Ti", "Ti", "Se", "Se", "Se", "Se", "Se", "Se", "Ti", "Ti", "Ti", "Ti", "Ti", "Ti", "Se", "Se", "Se", "Se", "Se", "Se", "Ti", "Ti", "Ti", "Ti", "Ti", "Ti", "Se", "Se", "Se", "Se", "Se", "Se"], "cartesian_positions_angstrom": [[-2.356, 4.826, -14.128], [-5.679, 6.588, -14.132], [0.931, 2.996, -14.108], [-1.883, 1.761, -14.016], [-2.132, 8.717, -14.07], [-5.314, 10.497, -14.033], [-3.487, 6.723, -12.682], [-6.535, 8.561, -12.715], [-3.349, 3.23, -12.478], [0.097, 5.037, -12.661], [-6.548, 5.032, -12.433], [0.02, 1.541, -12.22], [-1.316, 6.634, -11.357], [-3.094, 4.914, -10.505], [-8.125, 5.236, -10.492], [1.63, 5.173, -10.535], [-4.704, 8.67, -9.978], [1.56, 3.503, -9.955], [-1.817, 3.81, -9.839], [-4.714, 3.712, -9.768], [-0.031, 0.602, -9.46], [-3.032, 7.927, -9.469], [-6.93, 5.992, -9.354], [-0.175, 2.721, -9.434], [-6.449, 7.863, -9.41], [0.468, 5.96, -9.359], [-3.517, 6.141, -9.095], [-3.225, 2.571, -9.096], [-3.187, 8.437, -7.592], [-6.483, 5.252, -7.54], [-6.477, 10.44, -7.502], [-0.014, 3.192, -7.51], [-6.449, 8.459, -7.518], [0.026, 5.159, -7.513], [-3.272, 5.195, -7.364], [-3.223, 3.24, -7.281], [-1.587, 5.837, -6.586], [-8.101, 5.83, -6.571], [1.63, 5.816, -6.556], [-4.922, 5.856, -6.534], [-8.078, 7.821, -6.582], [-4.853, 7.839, -6.566], [-1.565, 2.565, -6.472], [-1.631, 7.805, -6.476], [-1.611, 5.231, -4.668], [-1.614, 3.259, -4.646], [1.623, 5.207, -4.663], [1.622, 3.228, -4.707], [-4.868, 5.239, -4.65], [-4.87, 3.258, -4.659], [-8.098, 5.236, -4.677], [-4.848, 8.471, -4.709], [-3.239, 2.62, -3.74], [0.0, 5.866, -3.74], [0.0, 2.62, -3.74], [0.0, 0.64, -3.74], [-3.239, 7.846, -3.74], [-3.239, 5.866, -3.74], [-6.478, 7.846, -3.74], [-6.478, 5.866, -3.74], [0.0, 5.233, -1.87], [0.0, 3.253, -1.87], [0.0, 0.008, -1.87], [-6.478, 8.479, -1.87], [-3.239, 5.233, -1.87], [-3.239, 3.253, -1.87], [-6.478, 5.233, -1.87], [-3.239, 8.479, -1.87], [-1.619, 2.62, -0.935], [1.619, 5.866, -0.935], [1.619, 2.62, -0.935], [-8.097, 5.866, -0.935], [-4.858, 2.62, -0.935], [-1.619, 5.866, -0.935], [-4.858, 7.846, -0.935], [-4.858, 5.866, -0.935], [1.619, 5.233, 0.935], [1.619, 3.253, 0.935], [-8.097, 5.233, 0.935], [-4.858, 8.479, 0.935], [-1.619, 5.233, 0.935], [-1.619, 3.253, 0.935], [-4.858, 5.233, 0.935], [-4.858, 3.253, 0.935], [0.0, 2.62, 1.87], [0.0, 0.64, 1.87], [-6.478, 7.846, 1.87], [-6.478, 5.866, 1.87], [-3.239, 2.62, 1.87], [0.0, 5.866, 1.87], [-3.239, 7.846, 1.87], [-3.239, 5.866, 1.87], [0.0, 0.008, 3.74], [-6.478, 8.479, 3.74], [-6.478, 5.233, 3.74], [-3.239, 8.479, 3.74], [0.0, 5.233, 3.74], [0.0, 3.253, 3.74], [-3.239, 5.233, 3.74], [-3.239, 3.253, 3.74], [1.617, 2.62, 4.663], [-8.107, 5.86, 4.673], [-4.86, 7.846, 4.67], [-4.862, 5.873, 4.649], [-1.612, 2.601, 4.682], [1.619, 5.849, 4.708], [-4.857, 2.605, 4.638], [-1.615, 5.856, 4.651], [-1.604, 5.204, 6.502], [-8.169, 5.226, 6.529], [-4.882, 5.206, 6.51], [1.601, 5.224, 6.611], [-4.87, 3.23, 6.508], [1.628, 3.242, 6.533], [-4.869, 8.462, 6.579], [-1.592, 3.218, 6.587], [-3.217, 7.764, 7.388], [-3.245, 5.816, 7.363], [-6.515, 5.824, 7.393], [-6.505, 7.785, 7.424], [-3.245, 2.57, 7.413], [-0.027, 5.848, 7.492], [-0.038, 0.664, 7.553], [0.032, 2.65, 7.551], [-6.682, 5.304, 9.316], [-0.635, 5.24, 9.344], [-3.07, 5.202, 9.308], [-3.558, 3.166, 9.27], [0.46, 3.611, 9.264], [-9.156, 5.37, 9.376], [-3.148, 8.366, 9.406], [-6.454, 8.356, 9.399], [-4.844, 6.117, 9.665], [-4.802, 7.798, 10.186], [1.585, 2.835, 10.471], [-1.506, 7.764, 10.426], [-0.583, 2.513, 11.951], [-7.016, 6.147, 12.026], [-0.52, 6.028, 12.206], [2.665, 4.35, 12.232], [-3.85, 4.368, 12.041], [-3.75, 7.773, 12.445], [-1.82, 4.062, 13.606], [-8.317, 7.62, 13.615], [-1.601, 1.08, 13.672], [-5.105, 5.836, 13.686], [-8.016, 4.584, 13.717], [-4.606, 2.667, 13.719], [-2.801, 6.017, 15.096], [-6.058, 7.82, 15.118], [0.417, 4.329, 15.106], [-2.746, 2.556, 15.47], [-6.02, 4.274, 15.419], [0.433, 0.84, 15.421], [-1.519, 4.596, 16.825], [-4.747, 6.357, 16.806], [-7.986, 8.124, 16.824], [-1.837, 7.487, 16.897], [-5.057, 9.275, 16.905], [1.432, 5.751, 16.927], [-3.804, 4.325, 18.235], [-6.989, 6.106, 18.29], [-0.552, 2.6, 18.309], [-0.534, 6.074, 18.601], [-3.752, 7.822, 18.593], [-6.963, 9.559, 18.656]]}}, {"contact_face": "(100)", "contact_strains_percent": [3.8, 0.2], "area_angstrom2": 67.7, "formula": "O72Se24Ti26Zn66", "electron_barrier_eV": -0.27, "hole_barrier_eV": 2.77, "interface_energy_J_per_m2": -1.05, "rough_electron_barriers_at_the_semiconductors_upper_and_lower_faces_from_the_field_in_its_middle_eV": [0.02, -0.55], "k_mesh": [4, 4, 1], "largest_force_eV_per_angstrom": 0.091, "relaxation_settled": true, "thickest_mixed_layer_angstrom": 0.7, "contact_atoms": 50, "contact_atoms_over_3.6_angstrom_from_the_semiconductors": 30, "structure_from_the_learned_potential": {"lattice_angstrom": [[6.478, 0.0, 0.0], [0.0, 10.451, 0.0], [-1.756, 3.839, 38.189]], "species": ["Ti", "Ti", "Ti", "Ti", "Ti", "Ti", "Se", "Se", "Se", "Se", "Se", "Se", "Ti", "Ti", "O", "O", "O", "Ti", "O", "Ti", "O", "Zn", "Zn", "O", "O", "O", "O", "Zn", "Zn", "O", "Zn", "Zn", "Zn", "Zn", "O", "O", "O", "Zn", "Zn", "O", "O", "O", "O", "O", "Zn", "Zn", "Zn", "Zn", "Zn", "O", "Zn", "O", "Zn", "O", "Zn", "O", "Zn", "O", "Zn", "O", "Zn", "O", "Zn", "O", "Zn", "O", "Zn", "O", "Zn", "O", "Zn", "O", "Zn", "O", "Zn", "O", "Zn", "O", "Zn", "O", "Zn", "O", "Zn", "O", "Zn", "O", "Zn", "O", "Zn", "O", "Zn", "O", "Zn", "O", "Zn", "O", "Zn", "O", "Zn", "O", "Zn", "O", "Zn", "O", "Zn", "O", "Zn", "O", "Zn", "O", "Zn", "O", "Zn", "Zn", "Zn", "Zn", "O", "O", "O", "O", "O", "O", "Zn", "O", "Zn", "O", "Zn", "Zn", "Zn", "Zn", "Zn", "Zn", "O", "O", "O", "O", "Zn", "O", "O", "O", "O", "Zn", "Zn", "Zn", "Ti", "Zn", "Zn", "O", "O", "Zn", "O", "O", "O", "O", "Zn", "Ti", "Ti", "Ti", "Se", "Se", "Se", "Se", "Se", "Se", "Ti", "Ti", "Ti", "Ti", "Ti", "Ti", "Se", "Se", "Se", "Se", "Se", "Se", "Ti", "Ti", "Ti", "Ti", "Ti", "Ti", "Se", "Se", "Se", "Se", "Se", "Se"], "cartesian_positions_angstrom": [[1.338, 3.821, -15.296], [5.361, 5.598, -15.258], [1.335, 7.701, -15.332], [1.322, 0.413, -15.18], [5.203, 2.288, -15.172], [5.222, 9.322, -15.23], [5.922, 7.462, -13.738], [2.773, 2.223, -13.939], [6.104, 4.006, -13.511], [2.691, 9.117, -13.719], [5.924, 0.553, -13.486], [3.079, 5.452, -12.443], [1.123, 7.98, -11.923], [3.396, 2.891, -11.545], [3.814, 1.069, -11.198], [0.76, 9.652, -11.13], [5.994, 6.952, -11.019], [5.454, 0.116, -10.806], [4.883, 3.5, -10.623], [5.11, 5.439, -10.506], [2.023, 3.064, -10.348], [1.91, 5.414, -10.31], [2.274, 0.095, -10.198], [1.831, 7.483, -10.203], [4.715, 9.144, -10.048], [0.206, 5.014, -9.43], [6.196, 1.002, -9.412], [0.024, 2.948, -9.428], [6.483, 8.007, -9.4], [3.817, 5.877, -9.265], [3.459, 7.888, -9.279], [2.822, 2.023, -8.837], [3.128, 10.396, -7.58], [6.41, 0.089, -7.551], [0.015, 8.507, -7.58], [6.472, 3.14, -7.436], [3.266, 8.435, -7.45], [0.063, 5.112, -7.386], [3.347, 5.173, -7.391], [3.21, 3.217, -7.413], [1.686, 5.852, -6.609], [4.764, 0.557, -6.6], [1.534, 0.582, -6.529], [4.96, 5.86, -6.534], [1.612, 7.838, -6.555], [4.909, 7.848, -6.517], [4.85, 2.529, -6.507], [1.567, 2.554, -6.416], [4.855, 0.007, -4.668], [4.866, 8.476, -4.687], [4.862, 5.221, -4.63], [4.857, 3.241, -4.693], [1.616, -0.023, -4.635], [1.616, 8.448, -4.708], [1.622, 5.265, -4.659], [1.618, 3.286, -4.647], [3.239, 7.846, -3.74], [3.239, 5.866, -3.74], [3.239, 2.62, -3.74], [3.239, 0.64, -3.74], [6.478, 7.846, -3.74], [6.478, 5.866, -3.74], [6.478, 2.62, -3.74], [6.478, 0.64, -3.74], [6.478, 0.008, -1.87], [6.478, 8.479, -1.87], [6.478, 5.233, -1.87], [6.478, 3.253, -1.87], [3.239, 0.008, -1.87], [3.239, 8.479, -1.87], [3.239, 5.233, -1.87], [3.239, 3.253, -1.87], [4.858, 7.846, -0.935], [4.858, 5.866, -0.935], [4.858, 2.62, -0.935], [4.858, 0.64, -0.935], [1.619, 7.846, -0.935], [1.619, 5.866, -0.935], [1.619, 2.62, -0.935], [1.619, 0.64, -0.935], [1.619, 0.008, 0.935], [1.619, 8.479, 0.935], [1.619, 5.233, 0.935], [1.619, 3.253, 0.935], [4.858, 0.008, 0.935], [4.858, 8.479, 0.935], [4.858, 5.233, 0.935], [4.858, 3.253, 0.935], [6.478, 7.846, 1.87], [6.478, 5.866, 1.87], [6.478, 2.62, 1.87], [6.478, 0.64, 1.87], [3.239, 7.846, 1.87], [3.239, 5.866, 1.87], [3.239, 2.62, 1.87], [3.239, 0.64, 1.87], [3.239, 0.008, 3.74], [3.239, 8.479, 3.74], [3.239, 5.233, 3.74], [3.239, 3.253, 3.74], [6.478, 0.008, 3.74], [6.478, 8.479, 3.74], [6.478, 5.233, 3.74], [6.478, 3.253, 3.74], [1.619, 7.849, 4.663], [1.62, 5.867, 4.672], [1.617, 2.613, 4.652], [1.617, 0.635, 4.68], [4.858, 7.848, 4.654], [4.859, 5.868, 4.67], [4.859, 2.617, 4.65], [4.861, 0.64, 4.674], [4.867, 5.218, 6.501], [1.622, 5.208, 6.504], [4.879, 10.435, 6.511], [1.609, 10.434, 6.522], [4.863, 3.239, 6.549], [4.858, 8.456, 6.554], [1.603, 3.229, 6.551], [1.612, 8.453, 6.569], [3.248, 0.61, 7.433], [0.011, 5.845, 7.458], [3.236, 2.583, 7.418], [3.24, 5.842, 7.447], [6.467, 2.573, 7.454], [0.002, 0.599, 7.5], [3.242, 7.821, 7.46], [6.466, 7.829, 7.477], [3.284, 10.369, 9.24], [6.44, 5.175, 9.258], [3.326, 5.196, 9.256], [6.474, 10.405, 9.358], [3.213, 3.231, 9.32], [6.451, 3.204, 9.387], [6.437, 8.409, 9.398], [3.244, 8.384, 9.387], [1.616, 2.491, 10.139], [1.678, 0.552, 10.184], [4.842, 0.586, 10.23], [4.891, 5.838, 10.235], [1.641, 5.773, 10.252], [1.596, 7.871, 10.266], [4.808, 2.553, 10.25], [4.863, 7.87, 10.467], [1.687, 5.211, 12.029], [4.893, 5.185, 12.088], [2.051, 10.523, 12.095], [1.529, 8.537, 12.211], [1.622, 3.302, 12.177], [4.548, 0.259, 12.185], [4.516, 3.258, 12.118], [0.079, 0.737, 12.508], [3.163, 5.993, 12.603], [0.177, 6.066, 12.596], [3.668, 8.003, 12.702], [0.235, 7.836, 13.426], [3.239, 2.602, 13.386], [0.557, 2.125, 13.435], [5.278, 9.529, 14.875], [2.05, 0.908, 15.208], [1.984, 7.803, 15.283], [2.01, 4.296, 15.185], [5.199, 6.106, 15.034], [5.23, 2.636, 15.06], [6.052, 0.792, 16.613], [3.429, 9.563, 16.601], [6.041, 7.879, 16.632], [6.03, 4.389, 16.682], [3.349, 2.617, 16.689], [3.341, 6.052, 16.68], [0.943, 2.593, 18.031], [0.959, 6.092, 18.045], [0.987, 9.576, 18.047], [4.201, 0.838, 18.396], [4.162, 4.347, 18.425], [4.19, 7.835, 18.404], [0.284, 0.863, 19.818], [0.226, 4.347, 19.782], [0.253, 7.829, 19.811], [2.733, 2.549, 19.828], [2.748, 6.107, 19.834], [2.785, 9.587, 19.824], [5.234, 2.644, 21.11], [5.241, 6.046, 21.167], [5.382, 9.571, 21.234], [2.044, 0.813, 21.663], [2.009, 4.34, 21.568], [2.031, 7.868, 21.619]]}, "structure_relaxed_in_r2scan": {"lattice_angstrom": [[6.478, 0.0, 0.0], [0.0, 10.451, 0.0], [-1.778, 3.783, 38.217]], "species": ["Ti", "Ti", "Ti", "Ti", "Ti", "Ti", "Se", "Se", "Se", "Se", "Se", "Se", "Ti", "Ti", "O", "O", "O", "Ti", "O", "Ti", "O", "Zn", "Zn", "O", "O", "O", "O", "Zn", "Zn", "O", "Zn", "Zn", "Zn", "Zn", "O", "O", "O", "Zn", "Zn", "O", "O", "O", "O", "O", "Zn", "Zn", "Zn", "Zn", "Zn", "O", "Zn", "O", "Zn", "O", "Zn", "O", "Zn", "O", "Zn", "O", "Zn", "O", "Zn", "O", "Zn", "O", "Zn", "O", "Zn", "O", "Zn", "O", "Zn", "O", "Zn", "O", "Zn", "O", "Zn", "O", "Zn", "O", "Zn", "O", "Zn", "O", "Zn", "O", "Zn", "O", "Zn", "O", "Zn", "O", "Zn", "O", "Zn", "O", "Zn", "O", "Zn", "O", "Zn", "O", "Zn", "O", "Zn", "O", "Zn", "O", "Zn", "O", "Zn", "Zn", "Zn", "Zn", "O", "O", "O", "O", "O", "O", "Zn", "O", "Zn", "O", "Zn", "Zn", "Zn", "Zn", "Zn", "Zn", "O", "O", "O", "O", "Zn", "O", "O", "O", "O", "Zn", "Zn", "Zn", "Ti", "Zn", "Zn", "O", "O", "Zn", "O", "O", "O", "O", "Zn", "Ti", "Ti", "Ti", "Se", "Se", "Se", "Se", "Se", "Se", "Ti", "Ti", "Ti", "Ti", "Ti", "Ti", "Se", "Se", "Se", "Se", "Se", "Se", "Ti", "Ti", "Ti", "Ti", "Ti", "Ti", "Se", "Se", "Se", "Se", "Se", "Se"], "cartesian_positions_angstrom": [[1.336, 3.882, -15.292], [5.378, 5.648, -15.271], [1.364, 7.731, -15.322], [1.327, 0.446, -15.163], [5.246, 2.329, -15.164], [5.26, 9.374, -15.224], [5.947, 7.513, -13.72], [2.794, 2.27, -13.933], [6.098, 4.061, -13.498], [2.748, 9.112, -13.715], [5.942, 0.597, -13.473], [3.059, 5.471, -12.376], [1.141, 8.056, -11.953], [3.35, 2.856, -11.539], [3.827, 1.046, -11.186], [0.788, 9.71, -11.173], [6.065, 6.871, -11.041], [5.466, 0.096, -10.835], [4.828, 3.491, -10.578], [5.078, 5.427, -10.532], [1.972, 2.893, -10.362], [1.791, 5.537, -10.38], [2.271, 0.099, -10.197], [1.797, 7.56, -10.144], [4.788, 9.086, -10.053], [0.216, 4.957, -9.435], [6.175, 0.983, -9.411], [0.02, 2.927, -9.455], [6.455, 7.989, -9.411], [3.882, 5.942, -9.249], [3.453, 7.918, -9.285], [2.892, 2.032, -8.844], [3.119, 10.4, -7.585], [6.394, 0.101, -7.568], [0.003, 8.517, -7.58], [6.476, 3.126, -7.436], [3.26, 8.452, -7.433], [0.067, 5.105, -7.428], [3.356, 5.204, -7.437], [3.221, 3.241, -7.422], [1.689, 5.853, -6.618], [4.748, 0.57, -6.597], [1.524, 0.586, -6.533], [4.973, 5.861, -6.536], [1.597, 7.841, -6.569], [4.91, 7.851, -6.522], [4.854, 2.545, -6.509], [1.581, 2.564, -6.434], [4.854, 0.008, -4.682], [4.866, 8.478, -4.678], [4.864, 5.224, -4.649], [4.856, 3.243, -4.68], [1.615, -0.023, -4.651], [1.615, 8.448, -4.704], [1.623, 5.266, -4.682], [1.619, 3.284, -4.645], [3.239, 7.846, -3.74], [3.239, 5.866, -3.74], [3.239, 2.62, -3.74], [3.239, 0.64, -3.74], [6.478, 7.846, -3.74], [6.478, 5.866, -3.74], [6.478, 2.62, -3.74], [6.478, 0.64, -3.74], [6.478, 0.008, -1.87], [6.478, 8.479, -1.87], [6.478, 5.233, -1.87], [6.478, 3.253, -1.87], [3.239, 0.008, -1.87], [3.239, 8.479, -1.87], [3.239, 5.233, -1.87], [3.239, 3.253, -1.87], [4.858, 7.846, -0.935], [4.858, 5.866, -0.935], [4.858, 2.62, -0.935], [4.858, 0.64, -0.935], [1.619, 7.846, -0.935], [1.619, 5.866, -0.935], [1.619, 2.62, -0.935], [1.619, 0.64, -0.935], [1.619, 0.008, 0.935], [1.619, 8.479, 0.935], [1.619, 5.233, 0.935], [1.619, 3.253, 0.935], [4.858, 0.008, 0.935], [4.858, 8.479, 0.935], [4.858, 5.233, 0.935], [4.858, 3.253, 0.935], [6.478, 7.846, 1.87], [6.478, 5.866, 1.87], [6.478, 2.62, 1.87], [6.478, 0.64, 1.87], [3.239, 7.846, 1.87], [3.239, 5.866, 1.87], [3.239, 2.62, 1.87], [3.239, 0.64, 1.87], [3.239, 0.008, 3.74], [3.239, 8.479, 3.74], [3.239, 5.233, 3.74], [3.239, 3.253, 3.74], [6.478, 0.008, 3.74], [6.478, 8.479, 3.74], [6.478, 5.233, 3.74], [6.478, 3.253, 3.74], [1.617, 7.848, 4.674], [1.62, 5.866, 4.669], [1.617, 2.615, 4.666], [1.618, 0.636, 4.67], [4.858, 7.849, 4.668], [4.859, 5.868, 4.666], [4.859, 2.616, 4.664], [4.86, 0.638, 4.668], [4.868, 5.22, 6.512], [1.62, 5.21, 6.518], [4.873, 10.442, 6.524], [1.605, 10.441, 6.529], [4.859, 3.242, 6.546], [4.849, 8.46, 6.553], [1.598, 3.233, 6.55], [1.598, 8.459, 6.559], [3.241, 0.621, 7.422], [0.009, 5.855, 7.458], [3.233, 2.595, 7.448], [3.242, 5.848, 7.445], [6.461, 2.583, 7.484], [-0.001, 0.609, 7.486], [3.227, 7.828, 7.471], [6.457, 7.84, 7.502], [3.267, 10.394, 9.259], [6.447, 5.199, 9.282], [3.327, 5.224, 9.279], [6.475, 10.432, 9.376], [3.207, 3.258, 9.319], [6.446, 3.228, 9.383], [6.417, 8.431, 9.402], [3.202, 8.405, 9.366], [1.613, 2.525, 10.181], [1.67, 0.587, 10.188], [4.836, 0.634, 10.191], [4.897, 5.865, 10.247], [1.641, 5.802, 10.25], [1.57, 7.913, 10.322], [4.802, 2.588, 10.302], [4.824, 7.882, 10.452], [1.713, 5.254, 12.042], [4.897, 5.227, 12.138], [2.04, 10.582, 12.142], [1.465, 8.586, 12.228], [1.575, 3.348, 12.13], [4.576, 0.099, 12.126], [4.519, 3.3, 12.124], [0.024, 0.753, 12.479], [3.178, 6.113, 12.559], [0.204, 6.102, 12.589], [3.588, 8.114, 12.656], [0.264, 7.821, 13.522], [3.209, 2.601, 13.382], [0.558, 2.137, 13.381], [5.303, 9.522, 14.886], [2.044, 0.896, 15.232], [2.037, 7.784, 15.294], [2.034, 4.276, 15.132], [5.194, 6.088, 14.988], [5.207, 2.601, 15.022], [6.022, 0.806, 16.628], [3.476, 9.583, 16.618], [6.047, 7.817, 16.623], [6.01, 4.367, 16.656], [3.361, 2.616, 16.69], [3.396, 5.995, 16.664], [0.938, 2.595, 18.033], [0.958, 6.061, 18.048], [0.984, 9.559, 18.047], [4.194, 0.84, 18.427], [4.166, 4.325, 18.446], [4.196, 7.814, 18.403], [0.3, 0.848, 19.811], [0.26, 4.332, 19.806], [0.283, 7.812, 19.809], [2.713, 2.568, 19.847], [2.737, 6.07, 19.856], [2.758, 9.568, 19.826], [5.257, 2.621, 21.15], [5.26, 6.032, 21.204], [5.415, 9.555, 21.262], [2.05, 0.801, 21.664], [2.012, 4.329, 21.607], [2.047, 7.849, 21.627]]}}, {"contact_face": "(001)", "contact_strains_percent": [0.3, 0.2], "area_angstrom2": 67.7, "formula": "O62Se31Ti33Zn56", "electron_barrier_eV": -0.4, "hole_barrier_eV": 2.9, "interface_energy_J_per_m2": -0.9, "rough_electron_barriers_at_the_semiconductors_upper_and_lower_faces_from_the_field_in_its_middle_eV": [-0.27, -0.53], "k_mesh": [4, 4, 1], "largest_force_eV_per_angstrom": 0.094, "relaxation_settled": true, "thickest_mixed_layer_angstrom": 1.7, "contact_atoms": 64, "contact_atoms_over_3.6_angstrom_from_the_semiconductors": 41, "structure_from_the_learned_potential": {"lattice_angstrom": [[6.478, 0.0, 0.0], [0.0, 10.451, 0.0], [-0.106, 3.902, 38.352]], "species": ["Ti", "Ti", "Ti", "Se", "Se", "Se", "Se", "Se", "Se", "Ti", "Ti", "Ti", "O", "Se", "O", "Zn", "O", "O", "Zn", "Ti", "O", "Zn", "Zn", "O", "Zn", "Zn", "O", "O", "O", "Zn", "O", "O", "O", "Zn", "Zn", "Zn", "Zn", "O", "Zn", "O", "Zn", "O", "Zn", "O", "Zn", "O", "Zn", "O", "Zn", "O", "Zn", "O", "Zn", "O", "Zn", "O", "Zn", "O", "Zn", "O", "Zn", "O", "Zn", "O", "Zn", "O", "Zn", "O", "Zn", "O", "Zn", "O", "Zn", "O", "Zn", "O", "Zn", "O", "Zn", "O", "Zn", "O", "Zn", "O", "Zn", "O", "Zn", "O", "Zn", "O", "Zn", "O", "Zn", "O", "Zn", "O", "Zn", "O", "Zn", "O", "Zn", "O", "Zn", "Zn", "O", "Zn", "O", "O", "Zn", "O", "Zn", "Zn", "O", "O", "O", "Zn", "O", "Zn", "O", "Zn", "O", "Zn", "Zn", "O", "Zn", "O", "O", "Ti", "Ti", "O", "O", "Zn", "O", "Ti", "O", "Ti", "Ti", "Se", "Se", "Se", "Se", "Se", "Se", "Ti", "Ti", "Ti", "Ti", "Ti", "Ti", "Se", "Se", "Se", "Se", "Se", "Se", "Ti", "Ti", "Ti", "Ti", "Ti", "Ti", "Se", "Se", "Se", "Se", "Se", "Se", "Ti", "Ti", "Ti", "Ti", "Ti", "Ti", "Se", "Se", "Se", "Se", "Se", "Se", "Ti", "Ti", "Ti"], "cartesian_positions_angstrom": [[1.205, 2.322, -13.955], [1.201, 9.222, -13.88], [1.247, 5.834, -13.861], [2.823, 0.553, -13.023], [2.872, 4.057, -13.016], [2.918, 7.537, -12.892], [5.966, 9.287, -12.145], [6.015, 2.143, -12.078], [6.081, 6.074, -11.966], [4.719, 4.188, -11.332], [1.192, 0.219, -10.738], [1.651, 4.921, -10.651], [1.551, 8.924, -10.115], [3.613, 0.715, -9.813], [3.515, 4.696, -10.018], [0.26, 2.948, -9.486], [0.317, 0.874, -9.324], [1.261, 6.088, -9.189], [2.716, 2.858, -9.316], [1.531, 7.864, -8.748], [3.029, 8.3, -7.596], [3.231, 10.451, -7.583], [0.004, 0.064, -7.573], [0.157, 8.407, -7.559], [3.276, 5.137, -7.295], [0.103, 5.162, -7.49], [6.419, 3.226, -7.468], [3.186, 3.232, -7.411], [4.937, 5.89, -6.688], [4.842, 7.863, -6.684], [4.869, 0.517, -6.579], [1.654, 5.844, -6.466], [1.638, 0.561, -6.582], [4.822, 2.528, -6.562], [1.553, 2.546, -6.538], [1.634, 7.768, -6.194], [4.858, -0.022, -4.653], [4.854, 8.426, -4.801], [4.869, 5.236, -4.684], [4.853, 3.255, -4.721], [1.62, 0.1, -4.661], [1.618, 8.575, -4.541], [1.617, 5.154, -4.572], [1.612, 3.205, -4.694], [3.239, 7.846, -3.74], [3.239, 5.866, -3.74], [3.239, 2.62, -3.74], [3.239, 0.64, -3.74], [6.478, 7.846, -3.74], [6.478, 5.866, -3.74], [6.478, 2.62, -3.74], [6.478, 0.64, -3.74], [6.478, 0.008, -1.87], [6.478, 8.479, -1.87], [6.478, 5.233, -1.87], [6.478, 3.253, -1.87], [3.239, 0.008, -1.87], [3.239, 8.479, -1.87], [3.239, 5.233, -1.87], [3.239, 3.253, -1.87], [4.858, 7.846, -0.935], [4.858, 5.866, -0.935], [4.858, 2.62, -0.935], [4.858, 0.64, -0.935], [1.619, 7.846, -0.935], [1.619, 5.866, -0.935], [1.619, 2.62, -0.935], [1.619, 0.64, -0.935], [1.619, 0.008, 0.935], [1.619, 8.479, 0.935], [1.619, 5.233, 0.935], [1.619, 3.253, 0.935], [4.858, 0.008, 0.935], [4.858, 8.479, 0.935], [4.858, 5.233, 0.935], [4.858, 3.253, 0.935], [6.478, 7.846, 1.87], [6.478, 5.866, 1.87], [6.478, 2.62, 1.87], [6.478, 0.64, 1.87], [3.239, 7.846, 1.87], [3.239, 5.866, 1.87], [3.239, 2.62, 1.87], [3.239, 0.64, 1.87], [3.239, 0.008, 3.74], [3.239, 8.479, 3.74], [3.239, 5.233, 3.74], [3.239, 3.253, 3.74], [6.478, 0.008, 3.74], [6.478, 8.479, 3.74], [6.478, 5.233, 3.74], [6.478, 3.253, 3.74], [1.628, 7.838, 4.612], [1.624, 5.86, 4.677], [1.624, 2.615, 4.665], [1.627, 0.635, 4.708], [4.851, 7.819, 4.569], [4.852, 5.845, 4.673], [4.846, 2.605, 4.676], [4.862, 0.633, 4.731], [4.812, 5.133, 6.489], [4.831, 8.52, 6.402], [1.639, 5.151, 6.499], [1.715, 0.037, 6.555], [1.693, 8.502, 6.503], [4.881, 0.037, 6.614], [1.607, 3.18, 6.597], [4.744, 3.167, 6.632], [6.472, 7.786, 7.081], [6.461, 5.842, 7.308], [3.307, 7.722, 7.286], [6.418, 2.616, 7.452], [3.231, 5.754, 7.501], [0.063, 0.653, 7.563], [3.295, 0.633, 7.683], [3.149, 2.608, 7.678], [6.317, 8.435, 8.926], [6.398, 5.445, 9.185], [3.478, 8.264, 9.178], [0.633, 10.452, 9.266], [6.353, 3.47, 9.266], [3.227, 5.346, 9.43], [3.077, 10.298, 9.502], [2.639, 3.324, 9.698], [1.636, 8.095, 9.858], [1.558, 6.14, 10.098], [4.878, 6.194, 10.149], [5.077, 8.05, 10.197], [0.951, 2.999, 10.611], [4.71, 10.014, 10.668], [0.432, 1.185, 11.042], [4.024, 2.96, 11.177], [0.193, 8.059, 11.459], [5.219, 0.784, 11.946], [0.695, 4.275, 11.911], [1.114, 6.276, 12.025], [1.087, 9.811, 12.106], [2.861, 8.033, 12.838], [3.31, 4.776, 12.786], [2.798, 1.084, 12.926], [5.735, 2.603, 13.883], [5.734, 9.68, 13.946], [5.97, 6.256, 13.956], [1.161, 4.301, 13.966], [1.036, 0.897, 14.687], [1.124, 8.074, 14.709], [4.298, 7.881, 15.233], [4.262, 1.027, 15.256], [4.321, 4.504, 15.154], [2.489, 6.177, 15.927], [2.552, 9.697, 16.023], [2.468, 2.788, 15.914], [6.141, 7.97, 17.019], [6.129, 0.991, 17.024], [6.129, 4.469, 16.967], [4.358, 6.206, 17.652], [4.371, 9.7, 17.741], [4.342, 2.755, 17.661], [1.112, 6.203, 18.372], [1.125, 9.71, 18.408], [1.116, 2.755, 18.358], [2.908, 7.95, 19.088], [2.912, 1.009, 19.077], [2.918, 4.48, 19.072], [5.734, 6.225, 20.115], [5.737, 9.701, 20.129], [5.739, 2.737, 20.094], [1.057, 7.959, 20.841], [1.054, 0.989, 20.814], [1.053, 4.488, 20.807], [4.302, 7.973, 21.491], [4.293, 0.999, 21.471], [4.291, 4.458, 21.466], [2.558, 6.218, 22.193], [2.547, 9.715, 22.221], [2.53, 2.73, 22.182], [6.088, 7.978, 23.256], [6.101, 0.992, 23.203], [6.107, 4.456, 23.187], [4.366, 6.175, 24.092], [4.36, 9.738, 24.133], [4.341, 2.741, 24.043]]}, "structure_relaxed_in_r2scan": {"lattice_angstrom": [[6.478, 0.0, 0.0], [0.0, 10.451, 0.0], [-0.019, 3.818, 38.222]], "species": ["Ti", "Ti", "Ti", "Se", "Se", "Se", "Se", "Se", "Se", "Ti", "Ti", "Ti", "O", "Se", "O", "Zn", "O", "O", "Zn", "Ti", "O", "Zn", "Zn", "O", "Zn", "Zn", "O", "O", "O", "Zn", "O", "O", "O", "Zn", "Zn", "Zn", "Zn", "O", "Zn", "O", "Zn", "O", "Zn", "O", "Zn", "O", "Zn", "O", "Zn", "O", "Zn", "O", "Zn", "O", "Zn", "O", "Zn", "O", "Zn", "O", "Zn", "O", "Zn", "O", "Zn", "O", "Zn", "O", "Zn", "O", "Zn", "O", "Zn", "O", "Zn", "O", "Zn", "O", "Zn", "O", "Zn", "O", "Zn", "O", "Zn", "O", "Zn", "O", "Zn", "O", "Zn", "O", "Zn", "O", "Zn", "O", "Zn", "O", "Zn", "O", "Zn", "O", "Zn", "Zn", "O", "Zn", "O", "O", "Zn", "O", "Zn", "Zn", "O", "O", "O", "Zn", "O", "Zn", "O", "Zn", "O", "Zn", "Zn", "O", "Zn", "O", "O", "Ti", "Ti", "O", "O", "Zn", "O", "Ti", "O", "Ti", "Ti", "Se", "Se", "Se", "Se", "Se", "Se", "Ti", "Ti", "Ti", "Ti", "Ti", "Ti", "Se", "Se", "Se", "Se", "Se", "Se", "Ti", "Ti", "Ti", "Ti", "Ti", "Ti", "Se", "Se", "Se", "Se", "Se", "Se", "Ti", "Ti", "Ti", "Ti", "Ti", "Ti", "Se", "Se", "Se", "Se", "Se", "Se", "Ti", "Ti", "Ti"], "cartesian_positions_angstrom": [[1.14, 2.586, -13.765], [1.129, 9.269, -13.757], [1.15, 5.834, -13.63], [2.682, 0.678, -12.975], [2.869, 4.159, -12.828], [2.826, 7.631, -12.815], [5.891, 9.414, -12.047], [5.876, 2.238, -11.988], [5.919, 6.205, -11.825], [4.72, 4.296, -11.062], [1.132, 0.39, -10.678], [1.555, 4.976, -10.663], [1.545, 9.088, -10.106], [3.583, 0.789, -9.794], [3.474, 4.807, -9.754], [0.176, 3.048, -9.406], [0.239, 0.958, -9.252], [1.262, 6.234, -9.215], [2.67, 2.9, -9.279], [1.526, 7.984, -8.771], [3.024, 8.369, -7.599], [3.225, 10.504, -7.572], [-0.01, 0.103, -7.52], [0.155, 8.475, -7.555], [3.306, 5.195, -7.593], [0.13, 5.225, -7.548], [6.431, 3.28, -7.388], [3.166, 3.266, -7.372], [4.932, 5.91, -6.728], [4.843, 7.874, -6.709], [4.85, 0.563, -6.546], [1.711, 5.846, -6.512], [1.633, 0.599, -6.549], [4.804, 2.584, -6.556], [1.56, 2.59, -6.503], [1.665, 7.747, -6.208], [4.858, -0.021, -4.659], [4.852, 8.43, -4.798], [4.862, 5.255, -4.746], [4.852, 3.273, -4.687], [1.62, 0.091, -4.663], [1.616, 8.565, -4.551], [1.626, 5.175, -4.632], [1.613, 3.223, -4.647], [3.239, 7.846, -3.74], [3.239, 5.866, -3.74], [3.239, 2.62, -3.74], [3.239, 0.64, -3.74], [6.478, 7.846, -3.74], [6.478, 5.866, -3.74], [6.478, 2.62, -3.74], [6.478, 0.64, -3.74], [6.478, 0.008, -1.87], [6.478, 8.479, -1.87], [6.478, 5.233, -1.87], [6.478, 3.253, -1.87], [3.239, 0.008, -1.87], [3.239, 8.479, -1.87], [3.239, 5.233, -1.87], [3.239, 3.253, -1.87], [4.858, 7.846, -0.935], [4.858, 5.866, -0.935], [4.858, 2.62, -0.935], [4.858, 0.64, -0.935], [1.619, 7.846, -0.935], [1.619, 5.866, -0.935], [1.619, 2.62, -0.935], [1.619, 0.64, -0.935], [1.619, 0.008, 0.935], [1.619, 8.479, 0.935], [1.619, 5.233, 0.935], [1.619, 3.253, 0.935], [4.858, 0.008, 0.935], [4.858, 8.479, 0.935], [4.858, 5.233, 0.935], [4.858, 3.253, 0.935], [6.478, 7.846, 1.87], [6.478, 5.866, 1.87], [6.478, 2.62, 1.87], [6.478, 0.64, 1.87], [3.239, 7.846, 1.87], [3.239, 5.866, 1.87], [3.239, 2.62, 1.87], [3.239, 0.64, 1.87], [3.239, 0.008, 3.74], [3.239, 8.479, 3.74], [3.239, 5.233, 3.74], [3.239, 3.253, 3.74], [6.478, 0.008, 3.74], [6.478, 8.479, 3.74], [6.478, 5.233, 3.74], [6.478, 3.253, 3.74], [1.63, 7.841, 4.623], [1.625, 5.862, 4.671], [1.625, 2.613, 4.68], [1.628, 0.632, 4.709], [4.85, 7.821, 4.582], [4.851, 5.846, 4.671], [4.843, 2.608, 4.693], [4.863, 0.636, 4.726], [4.811, 5.142, 6.502], [4.819, 8.528, 6.401], [1.639, 5.156, 6.504], [1.713, 0.044, 6.579], [1.693, 8.504, 6.492], [4.873, 0.044, 6.63], [1.607, 3.19, 6.596], [4.735, 3.179, 6.634], [6.467, 7.81, 7.098], [6.462, 5.865, 7.293], [3.301, 7.728, 7.316], [6.413, 2.622, 7.462], [3.228, 5.753, 7.5], [0.062, 0.665, 7.562], [3.29, 0.651, 7.68], [3.14, 2.622, 7.724], [6.313, 8.487, 8.919], [6.424, 5.482, 9.187], [3.474, 8.275, 9.176], [0.596, 10.435, 9.297], [6.367, 3.515, 9.24], [3.216, 5.377, 9.458], [3.093, 10.283, 9.511], [2.63, 3.319, 9.711], [1.648, 8.156, 9.906], [1.558, 6.179, 10.1], [4.878, 6.209, 10.1], [5.106, 8.059, 10.227], [0.921, 3.015, 10.608], [4.721, 10.023, 10.677], [0.355, 1.212, 10.978], [4.015, 3.003, 11.21], [0.135, 8.057, 11.447], [5.201, 0.824, 11.96], [0.682, 4.297, 11.897], [1.126, 6.28, 12.058], [1.091, 9.795, 12.197], [2.838, 8.046, 12.87], [3.334, 4.812, 12.785], [2.754, 1.132, 12.881], [5.781, 2.62, 13.92], [5.698, 9.692, 13.946], [5.971, 6.299, 13.981], [1.164, 4.358, 13.947], [1.054, 0.871, 14.686], [1.105, 8.162, 14.727], [4.305, 7.922, 15.28], [4.263, 1.047, 15.266], [4.364, 4.518, 15.169], [2.504, 6.209, 15.936], [2.568, 9.73, 16.051], [2.478, 2.802, 15.923], [6.138, 7.987, 17.047], [6.122, 0.998, 17.034], [6.123, 4.484, 17.009], [4.351, 6.219, 17.67], [4.371, 9.703, 17.757], [4.339, 2.776, 17.667], [1.108, 6.208, 18.389], [1.118, 9.722, 18.425], [1.106, 2.767, 18.387], [2.899, 7.961, 19.097], [2.91, 1.025, 19.09], [2.917, 4.494, 19.08], [5.729, 6.245, 20.116], [5.739, 9.713, 20.141], [5.726, 2.746, 20.108], [1.055, 7.969, 20.838], [1.047, 1.018, 20.809], [1.046, 4.495, 20.782], [4.277, 7.982, 21.514], [4.284, 0.998, 21.508], [4.291, 4.496, 21.505], [2.525, 6.23, 22.191], [2.513, 9.72, 22.223], [2.533, 2.751, 22.169], [6.08, 8.01, 23.231], [6.114, 0.988, 23.196], [6.148, 4.496, 23.159], [4.36, 6.185, 24.008], [4.33, 9.773, 24.05], [4.341, 2.771, 24.017]]}}], "notes_on_the_results": {"notes": ["in cells 1, 2 and 3 one or more of the contact's atoms have at least four O neighbours, as in their oxide, which the mixed layer's thickness can miss; the barrier is that of this reacted interface", "in cells 2 and 3 the two interfaces together hold much more O than the semiconductor's formula gives, as the search could add and remove atoms; a real contact with less O to draw on could have another barrier", "at electron barriers under 0.37 eV the Fermi level is inside r²SCAN's own conduction band, whose electrons may hold the barrier up", "in 2 of its 3 cells the two crystals have mixed, so the interface isn't abrupt: the barrier there is that of the mixed layer found, and not of the contact's own crystal and face, and the interface energy includes the heat of that reaction, as far as this thin cell and short search let it go", "the search could add or remove atoms at the chemical potentials given, as if from a reservoir, and the interface energy includes what that gained; had the two crystals been their only source, with pure elements left over, the same cells would give 0.36 J/m², or less if those elements reacted in turn"]}, "run_times": ["structure search with the learned potential PET-MAD, 3 runs (166 to 188 atoms): 546 to 799 s each on 16 vCPUs (AMD EPYC, Intel Xeon).", "r²SCAN relaxation in our DFT code, 3 runs (166 to 188 atoms): 321 to 1,105 s each on 16 vCPUs (AMD EPYC, Intel Xeon).", "r²SCAN single point in our DFT code (166 atoms): 483 s on 16 vCPUs (AMD EPYC).", "r²SCAN single point in our DFT code, 2 runs (182 to 188 atoms): 293 to 459 s each on 16 vCPUs (AMD EPYC)."]}